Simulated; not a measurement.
{"step": "Hf(CH3O)(MeCp)2(CH3)* → Hf(cyclo[C(CH2)CHCHCHCH])(CH3O)(MeCp)(CH3)* + H*", "abbreviations": {"MeCp": "methylcyclopentadienyl, C6H7"}, "face": "HfSi(210)", "about": "Part of a network of reactions for the thermal atomic layer deposition of HfSi on itself. The slab was cut from the crystal at rev-vdW-DF2's lattice (a = 6.878, b = 3.778, c = 5.234 Å), and is 6.0 Å thick, with its lowest 42% of atoms held and Si outermost. In rev-vdW-DF2 it had the lowest surface energy of 39 endings of 9 low-index faces that aren't polar, each in its smallest cell, at chemical potentials midway between those of the film's equilibria with its two neighbouring solids. In rev-vdW-DF2's tests of this slab with Cl, CO and an adatom, a finer k-mesh than the energies' moved an energy of adsorption by up to 0.004 eV (0.2%), a wider cell (where the site was the same) by 0.009 eV (0.5%), and more held layers by 0.07 eV (4.1%), where the percentages are of those energies' mean size.", "method": "Plane-wave PAW DFT in our DFT code. rev-vdW-DF2 made the structures and vibrations, from starts that learned potentials proposed, and r²SCAN+rVV10, optB88-vdW and RPBE are single points on those structures. optB88-vdW is close kin to rev-vdW-DF2, so their agreement shows little, and RPBE has no dispersion, so it binds large fragments too weakly. A star marks what is adsorbed. Each fragment is alone in its cell on a clean face, where a film that grows is crowded and rough. Energies are electronic, with no zero-point energy unless they say so. The slab is Hf48Si48, with its lowest 40 atoms held, in a cell of 2.14 nm² by 25 Å, with a dipole correction. Its k-mesh is 2×2 shifted for structures and 2×2 shifted for energies, which are extrapolated from a Gaussian smearing of 0.2 eV. Each energy had a search for lower electronic states. rev-vdW-DF2's also tested for a magnet, and the other methods have spin only where it found one. Wavenumbers are with the slab held still, so by the reduced mass the stretch of a bond to one of its atoms is too low, by up to about half where that atom is much the lighter. Reactants and products are each at their lowest found, and apart, from runs that aren't among those timed here. For a metal complex that any cycle doses, a whole silane, H2, O2, O3 and N2O, that is only among the forms in which it lands from the gas. Free molecules and solids were relaxed in rev-vdW-DF2 too, in cells and meshes of their own, and each method has one cutoff for them and the slab. Atoms count as bonded within 1.22 times the sum of their covalent radii plus 0.1 Å, and hollows of different stacking aren't told apart.", "search": "The learned potential PET-MAD began 18 scans and 40 guesses with the bonds half made, and refined the lowest, which it also tried at 24 other places. Another learned potential climbed from 32 copies of the lowest tops. DFT tried 2 of the lowest paths, and a lower one may exist. Moves between sites and conformers are taken to be faster than the step. One calculator jumped between all these structures, which is the likely cause of any warning on its trajectory's energy.", "known_errors": ["Against 15 barriers of small molecules on Ru, Rh, Ir and NiAl, derived from measurements (three are those of functionals that match molecular beams, one of them RPBE), the mean absolute error was 0.41 eV (46% of the mean size) in rev-vdW-DF2, 0.50 (55%) in r²SCAN+rVV10, 0.35 (39%) in optB88-vdW and 0.16 (18%) in RPBE. On average rev-vdW-DF2 put the 7 from the gas 0.56 eV (77%) too low, the 5 splittings on the surface 0.29 eV (31%) too low and the 3 recombinations 0.28 eV (22%) too high. In rev-vdW-DF2, 29 differences between them of over 0.2 eV (0.87 on average) were 58% off, and 86% had the right sign. So rev-vdW-DF2 missed our pass mark (0.2 eV and 25%, with differences under 50% off and 85% right in sign). RPBE met it. Trends between faces are barely tested. No measured case had a halogen, a precursor or a large ligand, or was on Mo or a silicide.", "In all 26 whole reactions that were checked against tabulated enthalpies (of metal halides, carbonyls and RuO₄), all four methods put the way from the gaseous precursor to the film too far uphill, by a mean 1.6 to 1.9 eV a molecule (47% to 57% of the mean size). Their spread doesn't show this error, and how it's shared among the steps is unknown.", "A random 162 steps were searched again on PET-MAD alone, about three times as hard and from another seed. In rev-vdW-DF2 its top was over 0.1 eV lower (about 14% of a typical barrier) in 24, and that much higher in 11. Only 10 of the lower ones were converged saddles that lead to the products, and those were at most 0.5 eV lower.", "As a test of the program alone, VASP made r²SCAN+rVV10 single points on the same structures for 1099 steps of smaller fragments without spin. Its barriers differed from our DFT code's by a mean 0.004 eV (0.6% of their mean size), and by at most 0.03."], "outcome": "The top is a saddle that was converged on DFT's forces, with a negative curvature along its mode. DFT relaxations from its two sides gave the structures before and after it. Those could stop at 0.05 eV/Å, so either may be a shelf and no true minimum.", "top_above_the_reactants_eV": {"rev-vdW-DF2": 1.0, "r²SCAN+rVV10": 1.04, "optB88-vdW": 1.06, "RPBE": 1.3, "range": "0.30 eV, 27% of their mean size (0.06 eV without RPBE)"}, "top_above_the_free_molecule_eV": {"rev-vdW-DF2": -0.9, "r²SCAN+rVV10": -1.04, "optB88-vdW": -0.99, "RPBE": 1.59, "range": "2.63 eV, 233% of their mean size (0.14 eV without RPBE)", "signs": "differ, but only by RPBE's"}, "reaction_energy_eV": {"rev-vdW-DF2": 0.01, "r²SCAN+rVV10": 0.1, "optB88-vdW": 0.12, "RPBE": 0.48, "range": "0.47 eV, 265% of their mean size (0.11 eV without RPBE)", "signs": "too near zero to tell"}, "rates": {"about": "By transition-state theory, at kT/h over the highest in free energy of the top and the two sides, with no tunnelling, diffusion or count of equivalent paths. Where two fragments meet, a constant is per site, and is to be multiplied by both coverages. The adsorbate's atoms vibrate harmonically on a rigid slab, with imaginary modes and those under 50 cm⁻¹ raised to that, which understates the entropy of what is loosely bound.", "°C": [200, 300, 400], "forward": {"rev-vdW-DF2_zero_point_change_to_the_top_eV": -0.21, "rev-vdW-DF2_prefactor_over_the_top_at_300_°C_per_s": "1.8e+12", "log10_rate_constant_per_s": {"rev-vdW-DF2": [3.7, 5.3, 6.4], "r²SCAN+rVV10": [3.3, 4.9, 6.1], "optB88-vdW": [3.1, 4.7, 5.9], "RPBE": [0.5, 2.6, 4.1], "range": [3.2, 2.7, 2.3], "range_without_RPBE": [0.6, 0.6, 0.5]}}, "backward": {"rev-vdW-DF2_zero_point_change_to_the_top_eV": 0.0, "rev-vdW-DF2_prefactor_over_the_top_at_300_°C_per_s": "3.1e+12", "log10_rate_constant_per_s": {"rev-vdW-DF2": [2.0, 3.8, 5.1], "r²SCAN+rVV10": [2.4, 4.2, 5.4], "optB88-vdW": [2.5, 4.3, 5.5], "RPBE": [3.7, 5.2, 6.3], "range": [1.7, 1.4, 1.2], "range_without_RPBE": [0.5, 0.5, 0.4]}}, "from_the_gas": {"about": "Of an ideal gas that is trapped at every collision, and then either leaves or takes this step, on 15 sites a nm².", "collisions_per_site_and_s_at_10_Pa": [4100.0, 3700.0, 3500.0], "log10_chance_per_collision": {"rev-vdW-DF2": [0.0, -0.3, -1.3], "r²SCAN+rVV10": [0.0, 0.0, -0.4], "optB88-vdW": [0.0, -0.1, -0.7], "RPBE": [-24.8, -22.0, -20.0], "range": [24.8, 22.0, 19.6], "range_without_RPBE": [0.0, 0.3, 0.9]}}}, "in_rev-vdW-DF2": {"apart": {"Hf(CH3O)(MeCp)2(CH3)*": "Hf to 1 Hf and 1 Si; C to 1 Hf; H to 1 Hf (×2); O to 1 Hf", "Hf(cyclo[C(CH2)CHCHCHCH])(CH3O)(MeCp)(CH3)*": "Hf to 3 Hf and 2 Si; C to 1 Hf (×6); H to 1 Hf; O to 1 Hf", "H*": "H to 2 Hf"}, "along_the_path": {"before": {"eV_against_the_top_on_the_structures_mesh": -1.01, "parting_C6–H9_Å": 1.1, "bonded": "Hf to 1 Hf and 1 Si; C to 1 Hf; H to 1 Hf (×2); O to 1 Hf"}, "top": {"eV_against_the_top_on_the_structures_mesh": 0.0, "parting_C6–H9_Å": 1.63, "bonded": "Hf to 1 Hf and 1 Si; C to 1 Hf (×2); H to 1 Hf; H to 2 Hf; O to 1 Hf"}, "after": {"eV_against_the_top_on_the_structures_mesh": -0.32, "parting_C6–H9_Å": 2.31, "bonded": "Hf to 1 Si; C to 1 Hf (×2); H to 1 Hf (×2); H to 2 Hf and 1 Si; O to 1 Hf"}}, "at_the_top": {"bonds_to_the_slab_Å": {"Hf1–Si(s)": [2.92], "Hf1–Hf(s)": [3.8], "C2–Hf(s)": [2.7], "H5–Hf(s)": [2.21], "C6–Hf(s)": [2.44], "H9–Hf(s)": [1.94, 2.34], "O36–Hf(s)": [2.1]}, "own_bonds_Å": {"Hf1–C2": 2.37, "Hf1–C10": 2.75, "C6–C10": 1.48, "Hf1–C11": 2.6, "C10–C11": 1.43, "Hf1–C13": 2.48, "C11–C13": 1.41, "Hf1–C15": 2.45, "C13–C15": 1.42, "Hf1–C17": 2.59, "C10–C17": 1.42, "C15–C17": 1.43, "Hf1–C23": 2.65, "C19–C23": 1.49, "Hf1–C24": 2.52, "C23–C24": 1.41, "Hf1–C26": 2.48, "C24–C26": 1.43, "Hf1–C28": 2.54, "C26–C28": 1.41, "Hf1–C30": 2.59, "C23–C30": 1.43, "C28–C30": 1.42, "Hf1–O36": 2.31, "C32–O36": 1.44}, "bader_charge_e": -0.8, "bader_charges_e": {"Hf1": 2.04, "C2": -0.43, "C6": -0.27, "C10": -0.06, "C11": -0.13, "C13": -0.15, "C15": -0.18, "C17": -0.17, "C19": 0.03, "C23": -0.08, "C24": -0.17, "C26": -0.17, "C28": -0.11, "C30": -0.19, "C32": 0.47, "O36": -1.2}, "work_function_eV": {"clean": 4.4, "with_it": 3.69}, "d_band_centre_of_the_bonded_atoms_when_clean_eV": 1.39, "largest_move_of_a_slab_atom_Å": 0.26, "wavenumbers_cm-1": "1015i 35 48 56 71 89 99 126 135 140 169 177 196 201 212 225 237 244 257 265 279 283 286 304 326 340 350 396 417 442 468 489 564 589 593 605 609 636 675 697 776 785 799 808 811 830 836 840 844 886 920 929 932 965 975 976 1006 1019 1022 1037 1043 1049 1059 1065 1070 1126 1143 1218 1221 1228 1230 1333 1348 1361 1363 1385 1391 1401 1407 1410 1411 1423 1433 1444 1449 1464 1483 1489 1539 2707 2809 2821 2901 2931 2934 2969 2976 2988 2997 3023 3048 3071 3117 3129 3142 3155 3159 3173", "structure_Å": "Hf1 0.00 0.00 2.83; C2 1.08 2.02 2.22; H3 1.43 2.63 3.07; H4 1.99 1.85 1.60; H5 0.32 2.67 1.71; C6 3.81 -0.46 1.99; H7 4.58 -1.24 2.19; H8 4.23 0.53 2.20; H9 2.97 -0.76 0.62; C10 2.65 -0.72 2.88; C11 2.31 0.07 4.02; H12 2.78 1.02 4.28; C13 1.37 -0.63 4.80; H14 0.99 -0.34 5.77; C15 1.03 -1.82 4.11; H16 0.38 -2.61 4.47; C17 1.80 -1.86 2.91; H18 1.81 -2.68 2.18; C19 -3.66 -0.84 3.32; H20 -3.66 -1.21 2.28; H21 -3.66 -1.70 4.00; H22 -4.62 -0.30 3.46; C23 -2.53 0.10 3.60; C24 -1.67 0.08 4.72; H25 -1.66 -0.70 5.49; C26 -0.92 1.29 4.73; H27 -0.22 1.61 5.50; C28 -1.30 2.04 3.60; H29 -0.95 3.04 3.34; C30 -2.25 1.28 2.86; H31 -2.78 1.62 1.97; C32 -1.43 -2.97 2.65; H33 -2.32 -3.47 2.24; H34 -1.62 -2.71 3.70; H35 -0.58 -3.67 2.58; O36 -1.14 -1.78 1.89; Hf(s) -1.54 -1.75 -0.17; Si(s) 0.22 0.23 -0.08; Hf(s) 1.10 2.84 -0.35; Hf(s) 4.70 -0.82 -0.25; Hf(s) 1.76 -2.10 -0.87"}}, "notes": ["Whatever has over nine atoms other than H is in a wider cell than the rest. Each energy is taken against its own cell's clean slab.", "In RPBE the reactant lies above the free molecule at this structure, so that method's rates here mean little."], "doubts": ["Some of these results are doubtful; see the notes after them."], "notes_on_the_results": {"doubts": ["Hf(cyclo[C(CH2)CHCHCHCH])(CH3O)(MeCp)(CH3)* has a ring that lies on the slab, and holds its Hf by only one carbon, so it's well on the way to splitting."]}, "run_times": ["a search for a fragment's poses with the learned potential PET-MAD (132 atoms): 1,564 s on 16 vCPUs (AMD EPYC).", "a search for a step's saddles with the learned potential PET-MAD (132 atoms): 3,146 s on 16 vCPUs (AMD EPYC).", "rev-vdW-DF2 search for a saddle and its ends in our DFT code, with the learned potential PET-MAD choosing the steps, 2 runs (132 atoms): 2,147 to 2,170 s each on 16 vCPUs (AMD EPYC, Intel Xeon).", "rev-vdW-DF2 relaxation of a slab in our DFT code (96 atoms): 89 s on 16 vCPUs (AMD EPYC).", "rev-vdW-DF2 single point on a slab in our DFT code, with a search for lower electronic states, 3 runs (96 to 132 atoms): 130 to 631 s each on 16 vCPUs (AMD EPYC, Intel Xeon).", "r²SCAN+rVV10 single point on a slab in our DFT code, with a search for lower electronic states, 2 runs (96 to 132 atoms): 327 to 642 s each on 16 vCPUs (Intel Xeon).", "optB88-vdW single point on a slab in our DFT code, with a search for lower electronic states, 2 runs (96 to 132 atoms): 138 to 302 s each on 16 vCPUs (Intel Xeon).", "RPBE single point on a slab in our DFT code, with a search for lower electronic states, 2 runs (96 to 132 atoms): 66 to 110 s each on 16 vCPUs (AMD EPYC).", "searches for saddles and their ends with a learned potential, and not DFT (132 atoms): 43 s on one shared H100.", "rev-vdW-DF2 force constants of an adsorbate by finite differences in our DFT code, 6 runs (132 atoms): 2,131 to 3,228 s each on 16 vCPUs (AMD EPYC, Intel Xeon)."]}